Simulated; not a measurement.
{"formula": "BaZrSb2", "space_group": "R-3m", "property": "optical response and colour of a metal", "method": {"name": "r²SCAN+rVV10", "program": "dft", "known_error": "In our tests on 21 metals, its reflectance near 633 nm missed the measured one by 4 percentage points in the median, but by 19 to 28 in copper, TiN and AuAl₂, and in an earlier test by 38 in VN."}, "notes": ["The spectrum is that of independent particles, without local fields or spin–orbit coupling. The free electrons' damping isn't calculated, but taken as 0.1 eV. The transitions between bands are smeared by 0.1 eV, and their lifetimes, which would smooth peaks and dips, are left out.", "A reflectance is a flat surface's at normal incidence, and the colour is that of its mirror reflection in daylight. They and ε are means over polarisations. The film is free-standing and has that mean ε, and the sunlight is AM1.5G. The sphere is far smaller than the wavelength, and a value for a range is a mean over photon energy. The dip is the lowest clear local minimum from 390 to 750 nm, and its place is only rough.", "The lowest plasmon is taken as the first energy at which ε₁ rises through zero with an ε₂ under 2, or under 5 if that zero is sharp. The strongest peak of energy loss can lie far higher. Over 8 eV ε₁ often grazes zero, so the plasmon can be many eV wide, and another zero could have counted. Its energy hasn't been tested against measurement."], "values": {"unscreened_plasma_energy_of_free_electrons_eV": 2.27, "least_unscreened_plasma_energy_over_polarisations_eV": 1.99, "polarisation_of_plasmon_and_onset": "across c", "lowest_plasmon_eV": 10.32, "interband_onset_eV": null, "reflectance_percent": {"450 nm": 39, "550 nm": 31, "633 nm": 36, "650 nm": 38}, "permittivity_at_633_nm": {"ε1": 3.5, "ε2": 8.5}, "dip_in_reflectance": {"wavelength_nm": 560, "reflectance_percent": 31}, "interband_ε2": {"0.5 eV": 4.4, "0.75 eV": 18, "1 eV": 22, "1.25 eV": 18, "1.5 eV": 15, "2 eV": 8.3, "3 eV": 9.4, "5 eV": 6.9}, "colour_CIELAB": {"L*": 64, "a*": 5, "b*": -8, "C*": 9}, "sunlight_absorbed_by_an_opaque_piece_percent": 58, "daylight_through_a_10_nm_film_percent": 46, "width_of_hyperbolic_range_eV": 0.0, "absorption_of_a_small_sphere_in_water_um2_per_um3": {"400 to 700 nm": 14, "700 to 1350 nm": 6.7}, "mean_interband_ε2_from_800_to_2500_nm": 17}, "structure": {"cell": {"a": 4.353, "c": 23.535}, "sites": [["Ba", "3a", 0, 0, 0], ["Zr", "3b", 0, 0, 0.5], ["Sb", "6c", 0, 0, 0.2342]], "relaxed_in": "r²SCAN+rVV10", "starting_structure": "a calculated one from the Alexandria database"}, "ground_state": {"method": "r²SCAN+rVV10", "program": "dft", "energy_above_hull_meV_per_atom": 14, "magnetic_order": "none"}, "notes_on_the_results": {"notes": ["The free electrons' plasma energy is 2.27 eV (2.4 across c and 2.0 along c). The plasmon is given for light polarised across c, where the crystal conducts best. That polarisation's ε₁ first rises through zero at 0.46 eV, but with an ε₂ of 9.1 that is too damped to count as a plasmon. The lowest zero that is sharp, or has little loss, is the plasmon at 10.32 eV.", "Up to 8 eV, the mean ε₂ of the transitions between bands has local peaks of 23 at 1.0 eV and 12 at 3.9 eV. For light polarised across c, the ε₂ of the transitions between bands is already over 1 at 0.3 eV, the lowest energy that is looked at, so no onset is given. A clear window, in which it stays under 1 just above the plasmon, is looked for only where the plasmon lies under 5 eV.", "At 633 nm, depending on the polarisation, it reflects 38% across c and 32% along c, a contrast of 5 points by the unrounded values.", "Between 0.5 and 5 eV, a small sphere of it in water absorbs with its most prominent peak at 1.92 eV, where its cross-section for each volume is 15 μm² per μm³ and ε is 0.64 + 9.4i for the polarisation that absorbs most. By 5 eV that cross-section has risen further, to 67. The sphere's plasmon needs ε₁ near −3.5 and a small ε₂.", "From 4.83 eV to 5.67 eV, ε₁ is negative for one polarisation and positive for another, and that is the widest of several such stretches. But to count as hyperbolic it has to be larger in size than ε₂ in both, and no such range is 0.05 eV wide. Within that stretch it comes nearest at 5.28 eV, where ε is −2.3 + 5.0i across c and 2.3 + 8.0i along c."]}, "run_times": {"this_property": ["r²SCAN+rVV10 single point with independent-particle optics (4 atoms, 500 k-points, 73 bands, k·p interpolation between the k-points): 51 s on 4 vCPUs (Intel Xeon)."]}}